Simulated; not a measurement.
{"formula": "Li4RuTcO6", "space_group": "C2", "property": "magnetic ground state among collinear orders", "method": {"name": "r²SCAN", "program": "dft", "known_error": "On insulators without a U in our tests, it told rightly whether a magnet has a net moment or is an antiferromagnet in 124 of 135, missed measured ordered moments by 0.4 μB on average, and gave an order to 9 of 22 that really have none. Its competing phases and elements may have used any of our builds. Put on one zero, their energies agreed within 0.13 meV per atom in nine of ten, but about one magnetic run in fifty ended in another state."}, "notes": ["The moments are spins alone, and a site's is that within a sphere whose radius is about 0.4 of its atom's shortest bond. That holds only a third to three quarters of a 4d or 5d ion's spin.", "A label such as O1 counts that element's sites, in the structure's order."], "caution": "Some of these results are doubtful; see the notes after them.", "values": {"magnetic_order": "antiferromagnetic", "kind_of_order_is_decided_in_this_method": true, "net_moment_μB_per_formula_unit": 0.0, "site_moments_μB": {"Ru": [0.71, -0.71], "Tc": [1.25, -1.25], "O1": [0.06, -0.06, 0.02, -0.02], "O2": [0.03, -0.03], "O3": [0.12, -0.12, 0.07, -0.07]}, "list_of_orders": [{"order": "Ru opposed to Tc (spins opposed in all of the Ru–Tc pairs at 2.58 Å, all at 3.05 Å, none of the Ru–Ru pairs at 5.15 Å and none at 5.20 Å)", "energy_meV_per_magnetic_atom": 0}, {"order": "spins opposed in all of the Ru–Tc pairs at 2.58 Å, none at 3.05 Å, none of the Ru–Ru pairs at 5.15 Å and none at 5.20 Å", "energy_meV_per_magnetic_atom": 0.0}, {"order": "the ground state's order (spins opposed in all of the Ru–Tc pairs at 2.58 Å, half at 3.05 Å, all of the Ru–Ru pairs at 5.15 Å and none at 5.20 Å)", "energy_meV_per_magnetic_atom": 0.3}]}, "structure": {"cell": {"a": 5.156, "b": 8.41, "c": 5.201, "beta": 110.01}, "sites": [["Li", "2a", 0, 0, 0], ["Li", "2a", 0, 0.3312, 0], ["Li", "2a", 0, 0.6603, 0], ["Li", "2b", 0, 0.4973, 0.5], ["Ru", "2b", 0, 0.1505, 0.5], ["Tc", "2b", 0, 0.8448, 0.5], ["O", "4c", 0.2447, 0.6699, 0.7242], ["O", "4c", 0.25, 0.4959, 0.2389], ["O", "4c", 0.251, 0.3243, 0.7248]], "relaxed_in": "r²SCAN", "starting_structure": "a calculated one from the Open Quantum Materials Database"}, "ground_state": {"method": "r²SCAN", "program": "dft", "energy_above_hull_meV_per_atom": 6}, "notes_on_the_results": {"notes": ["By their coarse meshes of k-points, the list's energies can be several meV off.", "The lowest orders that were compared lie within 1 meV per magnetic atom of each other, so in this method the crystal would order only below about 10 K, if at all, unless other pairs of spins couple more strongly.", "Spins are opposed in all of the Ru–Tc pairs at 2.57 Å and in half at 3.05 Å. The spins form (110) layers 1.3 to 2.9 Å apart, two up and two down.", "This is the lowest state found from 15 collinear starts. The list's distances and energies, per Ru or Tc atom, are from rougher runs with fewer k-points, on the structure relaxed from parallel spins. With the two compared states relaxed and with the full k-points, this state lies 2.9 meV per Ru or Tc atom below the state that parallel spins led to. The order that is lowest in the list ends 2.9 meV per Ru or Tc atom above this one. Some spins of a parallel start turned over by themselves, so there is no relaxed parallel state to compare with. The list leaves out further states, from +0.4 up.", "In its magnetic order, a distortion strains the crystal by up to 0.3% and shifts atoms by up to 0.03 Å, which is averaged out in the structure that is given. Before that averaging, Ru has 6 O at 1.98 to 2.05 Å.", "Without a U, the gap in r²SCAN of a compound with moments on an open d shell can be several times too narrow.", "The ground state leaves out spin–orbit coupling, which is strong on Ru, and can change or remove the moments, and with them the order and any gap."]}}